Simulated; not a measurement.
{"formula": "CaNi4Sn2", "space_group": "I4/mcm", "property": "plasma frequency and Fermi velocity", "method": {"name": "r²SCAN", "program": "The DFT code and BoltzTraP2 26.3.1", "known_error": "In our tests on 28 metals, its plasma frequencies missed the measured ones by 13% in the median and were mostly too high, most of all in the magnets Fe and FeSn, at 1.7 and 2.6 times the measured."}, "notes": ["BoltzTraP2 interpolated the bands from 1503 irreducible k-points. The sums over the Fermi surface are at 300 K, without spin–orbit coupling. The plasma frequency is Drude's, unscreened. All electrons are taken to have one mean free path λ, which isn't calculated. Correlations that make electrons heavier are left out."], "values": {"plasma_frequency_eV": 3.4, "rms_fermi_velocity_1e5_m_per_s": 3.6, "resistivity_times_mean_free_path_1e-16_ohm_m2": 16.4, "lowest_plasma_frequency_eV": 2.99, "highest_plasma_frequency_eV": 4.1, "resistivity_times_mean_free_path_along_best_axis_1e-16_ohm_m2": 11.3, "resistivity_times_mean_free_path_along_worst_axis_1e-16_ohm_m2": 21.1}, "structure": {"cell": {"a": 7.652, "c": 7.774}, "sites": [["Ca", "4a", 0, 0, 0.25], ["Ni", "16l", 0.1388, 0.6388, 0.1645], ["Sn", "8h", 0.341, 0.841, 0]], "relaxed_in": "r²SCAN", "starting_structure": "a calculated one from the Materials Project"}, "ground_state": {"method": "r²SCAN", "program": "dft", "energy_above_hull_meV_per_atom": 0, "magnetic_order": "none"}, "notes_on_the_results": {"notes": ["The plasma frequency is 2.99 eV in the ab plane and 4.10 along c, with a root mean square of 3.40. On their own k-mesh, these sums have 0.56 states per eV and atom at the Fermi level.", "The resistivity times λ is 21.1 × 10⁻¹⁶ Ω m² in the ab plane and 11.3 along c, with a harmonic mean of 16.4."]}, "run_times": {"this_property": ["r²SCAN single point with band energies (14 atoms, 192 k-points, bands at 40 k-points): 20 s on 4 vCPUs (AMD EPYC).", "r²SCAN single point with band energies, 9 runs (14 atoms, 192 k-points): from 11 s (bands at 94 k-points) to 45 s (bands at 751 k-points) on 16 vCPUs (AMD EPYC), summing to 4.7 min.", "BoltzTraP2, band interpolation and Boltzmann transport, 5 runs (14 atoms): from 3 s (8 bands, 40 irreducible k-points) to 20 s (10 bands, 1,503 irreducible k-points) on 4 vCPUs (AMD EPYC), summing to 41 s.", "Together these used 79 vCPU-minutes."]}}